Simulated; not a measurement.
{"formula": "CuAg5Au2", "space_group": "Pbam", "property": "Mössbauer parameters", "of": {"nucleus": "197Au"}, "method": {"name": "r²SCAN", "program": "dft", "known_error": "Those of linear gold(I) were 11 to 38% too small, and those of square-planar gold(III) up to 1.9 mm/s off, most of all where the measured one is near zero."}, "notes": ["Spin–orbit coupling is left out, which can move the gradients at and beside Au. In our tests it moved some heavy elements' by next to nothing, and Bi's in Bi₂Se₃ by over half."], "values": {"sites": {"Au": {"isomer_shift_mm_per_s": null, "quadrupole_splitting_mm_per_s": -0.6, "Vzz_1e21_V_per_m2": -5.61, "asymmetry": 0.27, "Vzz_axis": "along c (towards a neighbouring Au)"}}}, "structure": {"cell": {"a": 7.616, "b": 12.044, "c": 2.903}, "sites": [["Cu", "2a", 0, 0, 0], ["Ag", "2c", 0, 0.5, 0], ["Ag", "4g", 0.0038, 0.2623, 0], ["Ag", "4h", 0.2327, 0.1217, 0.5], ["Au", "4h", 0.2254, 0.8813, 0.5]], "relaxed_in": "r²SCAN", "starting_structure": "a calculated one from the Alexandria database"}, "ground_state": {"method": "r²SCAN", "program": "dft", "energy_above_hull_meV_per_atom": 38, "magnetic_order": "none"}, "notes_on_the_results": {"notes": ["The parameters are for atoms at rest. Velocities are for the γ ray of 77.3 keV. The splitting has the sign of eQVzz, for the ground level's tabulated quadrupole moment Q of +547 mb (Stone, IAEA, INDC(NDS)-0833, 2021).", "At Au the isomer shift comes out as +1.15 mm/s.", "At Au, a coarser mesh of k-points changes the quadrupole splitting by 0.04 mm/s.", "By Löwdin's projections in the DFT code, Au's d orbitals hold 9.79 electrons, and dxy + dx²−y² − (dxz + dyz)/2 − dz² is +0.01, with z along the axis of Vzz. These counts move charge from anions to cations, so they compare only between sites with like neighbours, and to about 0.03 electron. A positive imbalance makes Vzz more positive, but uneven p orbitals, which aren't counted, often outweigh it.", "The isomer shift is against a source in Pt, from the density at the nucleus by a straight line that is fitted to the measured shifts of 12 sites. It misses those by nearly a fifth of their range, so the shift isn't given as a value."]}, "run_times": {"this_property": ["r²SCAN single point with electric field gradients (16 atoms, 720 k-points): 2.9 min on 4 vCPUs (Intel Xeon).", "r²SCAN single point with electric field gradients on a coarser k-mesh as a check (16 atoms, 330 k-points): 1.7 min on 4 vCPUs (Intel Xeon).", "r²SCAN single point (16 atoms, 330 k-points): 27 s on 16 vCPUs (Intel Xeon).", "Together these used 26 vCPU-minutes."]}}